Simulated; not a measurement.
{"formula": "Ti2NiIr2AgAl2", "space_group": "P-4m2", "property": "relaxed structure and formation energy", "method": {"name": "r²SCAN", "program": "dft", "known_error": "On magnetic metals in our tests, it missed measured formation enthalpies by 0.08 eV per atom and volumes by 2% on average. Its competing phases and elements may have used any of our builds. Put on one zero, their energies agreed within 0.13 meV per atom in nine of ten, but about one magnetic run in fifty ended in another state."}, "notes": ["The values with spin–orbit coupling rest on a further run, with no atom moved and the spins started along c. All the others leave it out.", "The hull is built from a list of measured and predicted phases of these elements, in the same method. Most of those were relaxed by a learned potential and then loosely by DFT, which in a few left the potential's cell as it was.", "In our tests the cohesive energies of 22 transition metals missed by 0.4 eV per atom on average, and a compound carries its elements' errors in proportion.", "The states at the Fermi level are averaged over about 0.1 eV.", "A label such as Ir1 counts that element's sites, in the structure's order.", "The formation energy is relative to ω-Ti (lower in r²SCAN than its usual form), ferromagnetic fcc Ni, fcc Ir, fcc Ag and fcc Al.", "Our list of phases has no other structure of this formula, so none was compared.", "r²SCAN can give a metal moments that are too large, or that the real one lacks, and can choose the wrong order."], "values": {"formation_energy_eV_per_atom": -0.69, "energy_above_hull_meV_per_atom": 104, "cohesive_energy_eV_per_atom": 5.48, "band_gap_eV": 0.0, "states_at_fermi_level_per_eV_per_atom": 0.52, "unenhanced_sommerfeld_coefficient_mJ_per_K2_per_mol_of_atoms": 1.22, "density_g_per_cm3": 10.11, "volume_Å3_per_atom": 14.39, "magnetic_order": "antiferromagnetic", "kind_of_order_is_decided_in_this_method": true, "net_moment_μB_per_formula_unit": 0.0, "formation_energy_with_spin_orbit_eV_per_atom": -0.683, "band_gap_with_spin_orbit_eV": 0.0, "states_at_fermi_level_with_spin_orbit_per_eV_per_atom": 0.53, "dimensions_of_bonding": 3, "is_polar": false, "nearest_neighbours_Å": {"Ti–Ir": 2.62, "Ti–Ni": 2.62, "Ir–Al": 2.63, "Ni–Al": 2.63, "Ag–Al": 2.68}, "neighbours": {"Ti": "2 Ni at 2.62 Å, 4 Ir (2 at 2.62 and 2 at 2.69 Å), 2 Ag at 2.69 Å and 5 Al (1 at 2.99 and 4 at 3.05 Å)", "Ni": "4 Ti at 2.62 Å, 4 Al at 2.63 Å and 6 Ir (4 at 3.05 and 2 at 3.10 Å)", "Ir1": "4 Ti at 2.62 Å, 4 Al at 2.63 Å, 4 Ni at 3.05 Å and 2 Ag at 3.10 Å", "Ir2": "4 Al at 2.68 Å, 4 Ti at 2.69 Å, 4 Ag at 3.05 Å and 2 Ni at 3.10 Å", "Ag": "4 Al at 2.68 Å, 4 Ti at 2.69 Å and 6 Ir (4 at 3.05 and 2 at 3.10 Å)", "Al": "2 Ni at 2.63 Å, 4 Ir (2 at 2.63 and 2 at 2.68 Å), 2 Ag at 2.68 Å and 5 Ti (1 at 2.99 and 4 at 3.05 Å)"}, "lowest_mixture_of_other_formulas": [{"formula": "Ir2TiAl", "space_group": "I4/mmm", "share_of_atoms": 0.357, "formation_energy_eV_per_atom": -1.078, "structure_is_from": "OQMD"}, {"formula": "Ti13Ir8Al9", "space_group": "R3m", "share_of_atoms": 0.268, "formation_energy_eV_per_atom": -0.921, "structure_is_by_analogy": true}, {"formula": "Ni2TiAl", "space_group": "Fm-3m", "share_of_atoms": 0.179, "formation_energy_eV_per_atom": -0.636, "structure_is_from": "the Materials Project"}, {"formula": "Ag", "share_of_atoms": 0.125}, {"formula": "NiAl", "space_group": "Pm-3m", "share_of_atoms": 0.071, "formation_energy_eV_per_atom": -0.676, "structure_is_from": "the Materials Project"}], "energy_above_that_mixture_meV_per_atom": 104}, "structure": {"cell": {"a": 4.309, "c": 6.198}, "sites": [["Ti", "2g", 0, 0.5, 0.2399], ["Ni", "1a", 0, 0, 0], ["Ir", "1b", 0.5, 0.5, 0], ["Ir", "1d", 0, 0, 0.5], ["Ag", "1c", 0.5, 0.5, 0.5], ["Al", "2g", 0, 0.5, 0.757]], "relaxed_in": "r²SCAN", "before_relaxation": {"source": "a calculated one from the Open Quantum Materials Database", "space_group": "P-4m2", "cell": {"a": 4.346, "c": 6.172}, "sites": [["Ti", "2g", 0, 0.5, 0.2364], ["Ni", "1a", 0, 0, 0], ["Ir", "1b", 0.5, 0.5, 0], ["Ir", "1d", 0, 0, 0.5], ["Ag", "1c", 0.5, 0.5, 0.5], ["Al", "2g", 0, 0.5, 0.7579]]}}, "notes_on_the_results": {"notes": ["DFT reaches this structure both by itself and after a learned potential has taken the relaxation's first steps. No distortion of lower symmetry was looked for, except any that an order of spins or orbitals brings, so the crystal may be unstable against one."]}, "run_times": {"relaxation_and_ground_state": ["The learned potential PET-OMat, first guess at the structure, which DFT may not use (8 atoms): 7 s on 4 vCPUs (Intel Xeon).", "r²SCAN single point, 29 runs: from 8 s (8 atoms, 256 k-points, light settings) to 45 s (16 atoms, 128 k-points, spin-polarised, light settings) on 4 vCPUs (AMD EPYC), summing to 13 min.", "r²SCAN single point, 5 runs (spin-polarised): from 17 s (16 atoms, 144 k-points, light settings) to 55 s (16 atoms, 384 k-points) on 16 vCPUs (AMD EPYC), summing to 2.8 min.", "r²SCAN relaxation, 7 runs (spin-polarised): from 20 s (8 atoms, 384 k-points, 6 steps) to 2.4 min (32 atoms, 84 k-points, 7 steps) on 16 vCPUs (AMD EPYC), summing to 5.8 min.", "r²SCAN relaxation, 3 runs (8 atoms, 4 steps): from 20 s to 24 s (both of those: 108 k-points, spin-polarised) on 4 vCPUs (AMD EPYC), summing to 64 s.", "r²SCAN single point with band energies (16 atoms, 384 k-points, bands at 168 k-points, spin-polarised): 74 s on 16 vCPUs (AMD EPYC).", "r²SCAN single point with density of states (16 atoms, 105 k-points, 840-point k-mesh for the density of states, spin-polarised): 32 s on 16 vCPUs (AMD EPYC).", "r²SCAN+SOC single point with density of states (16 atoms, 105 k-points, 840-point k-mesh for the density of states): 1.8 min on 16 vCPUs (AMD EPYC).", "Together these used 4.2 vCPU-hours."]}}